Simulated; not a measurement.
{"series": "O on N's site in AlN, at each charge, as a scatterer of heat", "what_changes": "the charge", "about": "These values are gathered from the members' own records, and the series may have further members that aren't given here. A pair of members is compared in the methods that have both. The methods disagree on it if two put it in opposite orders, each by more than any stated margin, and it's otherwise too close to tell if one is within that margin. Signs are counted likewise. A percentage is null where the mean size is within the margin. Agreement between methods doesn't show that they're right.", "quantities": [{"quantity": "the thermal resistivity that 1e20 defects per cm³ add at 300 K, in m K/kW", "methods_and_checks": ["Each value is from VASP's force constants in that method, our T-matrix for one defect, and phono3py's Boltzmann equation, with our own sum over the three lowest branches. HSE06 and PBEsol take part of their force constants from r²SCAN, so the three aren't independent. Scattering by free carriers is left out, and for dopants that give them the measured added resistivity is typically four times r²SCAN's. For other impurities r²SCAN's is typically off by a factor of 1.6, either way. Both missed our pass mark of 1.5. Defects nearly always lower the conductivity, so the tally of signs says little here."], "members": [{"member": "a charge of +1", "r²SCAN": 0.463, "HSE06": 0.476, "PBEsol": 0.499}, {"member": "a charge of −1", "note": "In r²SCAN the guest has moved 0.9 Å off the site of the N that it replaces, so it isn't a plain substitution.", "r²SCAN": 5.62, "HSE06": 5.79, "PBEsol": 5.85}], "agreement": {"all methods": {"on_each_member's_sign": {"agree": 2, "disagree": 0}, "on_each_pair's_order": {"agree": 1, "disagree": 0}}, "HSE06 against r²SCAN": {"on_each_member's_sign": {"agree": 2, "disagree": 0}, "on_each_pair's_order": {"agree": 1, "disagree": 0}, "mean_difference": 0.0915, "mean_absolute_difference_as_percent_of_the_mean_size": 3.0, "mean_absolute_difference_in_changes_between_members_as_percent_of_their_mean_size": 3.0}, "PBEsol against r²SCAN": {"on_each_member's_sign": {"agree": 2, "disagree": 0}, "on_each_pair's_order": {"agree": 1, "disagree": 0}, "mean_difference": 0.133, "mean_absolute_difference_as_percent_of_the_mean_size": 4.4, "mean_absolute_difference_in_changes_between_members_as_percent_of_their_mean_size": 3.8}}}, {"quantity": "the fall in the conductivity, as a mean over directions, at 300 K with 1e20 defects per cm³, in per cent", "methods_and_checks": ["Each value is from VASP's force constants in that method, our T-matrix for one defect, and phono3py's Boltzmann equation, with our own sum over the three lowest branches. HSE06 and PBEsol take part of their force constants from r²SCAN, so the three aren't independent. Scattering by free carriers is left out, and for dopants that give them the measured added resistivity is typically four times r²SCAN's. For other impurities r²SCAN's is typically off by a factor of 1.6, either way. Both missed our pass mark of 1.5. Defects nearly always lower the conductivity, so the tally of signs says little here."], "members": [{"member": "a charge of +1", "r²SCAN": 13.6, "HSE06": 13.7, "PBEsol": 13.3}, {"member": "a charge of −1", "note": "In r²SCAN the guest has moved 0.9 Å off the site of the N that it replaces, so it isn't a plain substitution.", "r²SCAN": 65.6, "HSE06": 65.9, "PBEsol": 64.3}], "agreement": {"margin": 1.0, "all methods": {"on_each_member's_sign": {"agree": 2, "disagree": 0}, "on_each_pair's_order": {"agree": 1, "disagree": 0}}, "HSE06 against r²SCAN": {"on_each_member's_sign": {"agree": 2, "disagree": 0}, "on_each_pair's_order": {"agree": 1, "disagree": 0}, "mean_difference": 0.2, "mean_absolute_difference_as_percent_of_the_mean_size": 0.5, "mean_absolute_difference_in_changes_between_members_as_percent_of_their_mean_size": 0.4}, "PBEsol against r²SCAN": {"on_each_member's_sign": {"agree": 2, "disagree": 0}, "on_each_pair's_order": {"agree": 1, "disagree": 0}, "mean_difference": -0.8, "mean_absolute_difference_as_percent_of_the_mean_size": 2.0, "mean_absolute_difference_in_changes_between_members_as_percent_of_their_mean_size": 1.9}}}, {"quantity": "the guest's mean stiffness against being moved alone, as a change in per cent from that of the atom that it replaces", "methods_and_checks": ["Each value is from VASP's force constants in that method, our T-matrix for one defect, and phono3py's Boltzmann equation, with our own sum over the three lowest branches. HSE06 and PBEsol take part of their force constants from r²SCAN, so the three aren't independent. Scattering by free carriers is left out, and for dopants that give them the measured added resistivity is typically four times r²SCAN's. For other impurities r²SCAN's is typically off by a factor of 1.6, either way. Both missed our pass mark of 1.5."], "members": [{"member": "a charge of +1", "r²SCAN": -41.0, "HSE06": -41.0, "PBEsol": -41.0}, {"member": "a charge of −1", "note": "In r²SCAN the guest has moved 0.9 Å off the site of the N that it replaces, so it isn't a plain substitution.", "r²SCAN": -17.0, "HSE06": -18.0, "PBEsol": -19.0}], "agreement": {"margin": 2.0, "all methods": {"on_each_member's_sign": {"agree": 2, "disagree": 0}, "on_each_pair's_order": {"agree": 1, "disagree": 0}}, "HSE06 against r²SCAN": {"on_each_member's_sign": {"agree": 2, "disagree": 0}, "on_each_pair's_order": {"agree": 1, "disagree": 0}, "mean_difference": -0.5, "mean_absolute_difference_as_percent_of_the_mean_size": 1.7, "mean_absolute_difference_in_changes_between_members_as_percent_of_their_mean_size": 4.2}, "PBEsol against r²SCAN": {"on_each_member's_sign": {"agree": 2, "disagree": 0}, "on_each_pair's_order": {"agree": 1, "disagree": 0}, "mean_difference": -1.0, "mean_absolute_difference_as_percent_of_the_mean_size": 3.4, "mean_absolute_difference_in_changes_between_members_as_percent_of_their_mean_size": 8.3}}}]}